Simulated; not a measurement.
{"formula": "CuIn2AsTe2", "space_group": "I-4m2", "property": "relaxed structure and formation energy", "method": {"name": "r²SCAN+rVV10", "program": "dft", "known_error": "On compounds with a large volume per atom in our tests, it missed measured formation enthalpies by 0.06 eV per atom and volumes by 1.7% on average. Its competing phases and elements may have used any of our builds. Put on one zero, their energies agreed within 0.13 meV per atom in nine of ten, but about one magnetic run in fifty ended in another state."}, "notes": ["A learned potential took the relaxation's first steps, and DFT finished it. No distortion of lower symmetry was looked for, except any that an order of spins or orbitals brings, so the crystal may be unstable against one.", "The hull is built from a list of measured and predicted phases of these elements, in the same method. Most of those were relaxed by a learned potential and then loosely by DFT, which in a few left the potential's cell as it was.", "In our tests the cohesive energies of 22 transition metals missed by 0.4 eV per atom on average, and a compound carries its elements' errors in proportion.", "The formation energy is relative to fcc Cu, fcc In, grey As and trigonal Te.", "Our list of phases has no other structure of this formula, so none was compared.", "r²SCAN+rVV10 puts Cu's and Ag's filled d levels too high, so such a compound's gap is typically 0.6 to 1.1 eV too narrow, and can close.", "With spin–orbit coupling a gap in r²SCAN+rVV10 is usually too narrow, so it needn't be nearer the real one than the gap without."], "caution": "Some of these results are doubtful; see the notes after them.", "values": {"formation_energy_eV_per_atom": -0.339, "energy_above_hull_meV_per_atom": 2, "cohesive_energy_eV_per_atom": 3.25, "band_gap_eV": 0.13, "gap_is_direct": true, "least_direct_gap_eV": 0.13, "density_g_per_cm3": 5.9, "volume_Å3_per_atom": 29.26, "magnetic_order": "none", "formation_energy_with_spin_orbit_eV_per_atom": -0.335, "band_gap_with_spin_orbit_eV": 0.0, "states_at_fermi_level_with_spin_orbit_per_eV_per_atom": 0.006, "dimensions_of_bonding": 3, "is_polar": false, "nearest_neighbours_Å": {"Cu–Te": 2.57, "In–As": 2.64}, "neighbours": {"Cu": "4 Te at 2.57 Å [CuTe₄ tetrahedron, angles 106 to 116°]", "In": "2 As at 2.64 Å and 2 Te at 2.81 Å [InAs₂Te₂ tetrahedron, angles 102 to 111°]", "As": "4 In at 2.64 Å", "Te": "2 Cu at 2.57 Å and 2 In at 2.81 Å"}, "lowest_mixture_of_other_formulas": [{"formula": "CuInTe2", "space_group": "I-42d", "share_of_atoms": 0.667, "formation_energy_eV_per_atom": -0.333, "structure_is_from": "the Materials Project"}, {"formula": "InAs", "space_group": "F-43m", "share_of_atoms": 0.333, "formation_energy_eV_per_atom": -0.36, "structure_is_from": "the Materials Project"}], "energy_above_that_mixture_meV_per_atom": 2}, "structure": {"cell": {"a": 4.356, "c": 18.507}, "sites": [["Cu", "2a", 0, 0, 0], ["In", "4e", 0, 0, 0.3309], ["As", "2c", 0, 0.5, 0.25], ["Te", "4f", 0, 0.5, 0.5735]], "relaxed_in": "r²SCAN+rVV10", "before_relaxation": {"source": "a calculated one, made by putting other elements into a structure from the Materials Project or the Crystallography Open Database and relaxing it with the learned potential PET-OMat", "space_group": "I-4m2", "cell": {"a": 4.443, "c": 18.637}, "sites": [["Cu", "2a", 0, 0, 0], ["In", "4e", 0, 0, 0.331], ["As", "2c", 0, 0.5, 0.25], ["Te", "4f", 0, 0.5, 0.5729]]}}, "notes_on_the_results": {"notes": ["The values with spin–orbit coupling rest on a further run, with no atom moved. All the others leave it out. The states at the Fermi level that it has with the coupling are averaged over about 0.1 eV, and the mesh of k-points doesn't resolve so few.", "With a gap as narrow as this crystal's, r²SCAN+rVV10 can put the wrong valley lowest, as it does in Ge.", "Through its 4 Te, Cu shares corners with 4 Cu (Cu–Te–Cu 116°) and 8 In. Through its 2 As and 2 Te, In shares corners with 4 Cu and 8 In (In–As/Te–In 102 to 111°).", "No moments survive from a start with parallel spins.", "The band gap is direct, at Γ.", "With spin–orbit coupling any gap is at most 0.02 eV."]}, "run_times": {"relaxation_and_ground_state": ["The learned potential PET-MAD, first guess at the structure, which DFT may not use (6 atoms): 12 s on 4 vCPUs (Intel Xeon).", "r²SCAN+rVV10 single point, 6 runs (6 atoms): from 7 s (64 k-points, light settings) to 14 s (243 k-points) on 4 vCPUs (AMD EPYC), summing to 67 s.", "r²SCAN+rVV10 relaxation (6 atoms, 243 k-points, 6 steps): 28 s on 4 vCPUs (AMD EPYC).", "r²SCAN+rVV10 single point with band energies, 3 runs (6 atoms, 147 k-points): from 11 s (bands at 3 k-points) to 19 s (bands at 65 k-points) on 4 vCPUs (AMD EPYC), summing to 41 s.", "r²SCAN+rVV10+SOC single point with band energies (6 atoms, 64 k-points, bands at 9 k-points): 23 s on 4 vCPUs (AMD EPYC).", "r²SCAN+rVV10+SOC single point with density of states (6 atoms, 147 k-points, 1,176-point k-mesh for the density of states): 3.8 min on 4 vCPUs (Intel Xeon Platinum 8488C).", "Together these used 27 vCPU-minutes."]}}